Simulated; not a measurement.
{"film": "amorphous Al₃O₃N", "guest": "Na", "charge": "+1", "method": "Plane-wave PAW DFT in our DFT code, at Γ, in fixed periodic cells with one added atom of the guest. Many starts were proposed by a learned potential, and r²SCAN found every structure here, with a cutoff of 330 eV, coarse grids and a held total spin. Energies are single points at those structures, with a free spin and the program's search for lower electronic states, in r²SCAN, r²SCAN+rVV10 and PBEsol at 570 eV, and in HSE06 and DD-PBE0 at 510 eV. (The cutoffs are smooth, and the program's warnings quote their upper ends, 10% higher.) Another method may prefer another site, spin or path than r²SCAN's. DD-PBE0 is PBE0 with 1/ε∞ of exact exchange, here 0.31. A full shell with a wide gap was tested for a magnetic state only in r²SCAN. There is no spin–orbit coupling, and no thermal or zero-point term. A cell's highest filled and lowest empty Kohn–Sham levels are given where they lie at the guest, shifted for its images, which can put them outside the gap.", "cells": "The film is modelled by 6 periodic cells, with no surface, which were chosen from 12 for a low energy and a wide gap. First the learned potential PET-MAD-S 1.6 quenched them from the melt at a median rate of about 60 K/ps, with springs to keep hot anions from pairing. r²SCAN, in an earlier build of our DFT code, then aged each by keeping whichever of over 100 local disturbances lowered it, and r²SCAN+rVV10 relaxed it to zero stress. This record uses 2 of them.", "check_against_measurements": "This film and charge haven't been checked. In the method's main check, which it missed, singly charged ions' barriers in SiO₂ and As₂Se₃ were about a quarter too low. Six looser comparisons were from 56% too low to 31% too high, and four disputed or doubtful measurements were missed by factors of 2 to 9.", "known_errors": "Cells' barriers scatter by a median 21% of their mean. A missed chain leaves a barrier too high, and a missed site too low. Searched twice as hard from another seed, 11 barriers under 2.8 eV moved by a mean of 7% (37% at worst). Higher ones are usually too high: 11 moved by a mean of 12% (39% at worst), mostly downwards. The RPA, at r²SCAN's structures, differed from 113 full shells' barriers by a mean of 4%, and VASP's r²SCAN from 14 barriers by 1%. In cells four times as large, 9 barriers at charge +1 moved by a mean of 1.4%, and 3 other saddles weren't found again. Real films have rarer and deeper traps, and other defects, than a few small cells do.", "film_alone": {"atoms_in_a_cell": {"Al": 48, "N": 16, "O": 48}, "density_g_per_cm3": 3.19, "r²SCAN_permittivity_at_Γ_as_a_median_of_three_cells": {"static": 8.93, "optical": 3.19}, "gap_at_Γ_eV": {"r²SCAN": 3.8, "r²SCAN+rVV10": 3.74, "PBEsol": 3.14, "HSE06": 4.7, "DD-PBE0": 5.99}}, "definitions": "A cell's barrier is the highest top on the lowest chain of hops found that takes the guest from its lowest site to a site at least 10 Å away, and counts from the lowest site. The search, in r²SCAN, pulled the guest from the low sites in many directions, ran elastic bands between some of them, converged the saddles that mattered, and relaxed to both sides of each. The other methods were run only at the first site and r²SCAN's one or two highest tops, so they can miss their own highest. It's that atom's own barrier, with no field and no other defect. The charge is the whole cell's, and the barrier has no correction for its images. The film's strain energy is that of its atoms as they stand, with the guest taken away, over the untouched film. Its lasting change compares the last site with the first, each emptied and relaxed. Two of the film's atoms count as bonded up to 0.33 Å over their covalent radii's sum, unless both are Si, Ge, B or P and they share two or more N, O or C neighbours. A bond is listed as broken or made only if their distance also changes by over 0.5 Å, and a metal's contacts with metals, Si or Ge aren't listed.", "this_charge's_mean_energy_over_the_stablest_at_mid-gap_eV": {"r²SCAN": 0.0, "HSE06": 0.0}, "methods_spread_percent_of_r²SCAN's": 7, "methods_agree_on_the_cells'_order": true, "by_cell": {"cell 1": {"search": "10 paths that a learned potential proposed, 489 pulls and 16 bands met 94 sites and 53 converged saddles, in 11,931 force calls, of which the last 4,810 gained little or nothing.", "r²SCAN": {"lowest_site": {"film's_bonds_changed": {"broken": {"Al–O": 5, "Al–N": 1}, "made": {"Al–O": 5, "Al–N": 1}}, "neighbours_Å": "O 2.11, O 2.15, N 2.43, N 2.43, O 2.78, O 2.83", "guest's_Bader_charge_e": 0.86, "cell's_moment_μB": 0, "film's_strain_energy_eV": -0.03, "atoms_within_3.6_Å_of_the_guest_xyz": "O 0.26 -1.76 -1.13; O -0.68 -0.19 2.03; N -0.87 0.90 -2.08; N 2.07 0.58 1.13; O 0.36 2.75 -0.06; O -1.97 1.90 0.74; Al 0.49 2.20 -1.76; Al 0.79 0.75 2.68; Al 2.91 0.16 -0.52; Al -2.23 1.72 -1.01; Al 2.00 2.31 0.40; Al -2.22 0.72 2.04; N 2.26 1.65 -1.39; Al -0.90 -2.01 2.25; Al -1.16 -2.77 -0.95; Al -0.74 -0.86 -2.97; N -1.92 -2.54 0.73; O 0.84 -2.47 2.05; Al 1.61 -2.14 -2.16; Al -0.76 3.14 1.23; O 2.98 -1.32 -1.49"}, "highest_top": {"distance_from_the_lowest_site_Å": 6.8, "film's_bonds_changed_since_then": {"broken": {"Al–O": 8, "Al–N": 1}, "made": {"Al–O": 5, "Al–N": 2}}, "neighbours_Å": "O 2.06, O 2.09, O 2.24, N 2.67", "guest's_Bader_charge_e": 0.85, "cell's_moment_μB": 0, "film's_strain_energy_eV": 2.61, "atoms_within_3.6_Å_of_the_guest_xyz": "O 0.63 -1.76 0.88; O -0.30 2.07 0.03; O -0.27 -0.13 -2.22; Al -0.39 -1.26 2.16; N -0.36 0.61 2.57; Al 0.23 2.16 1.70; Al 1.34 0.71 -2.31; Al -2.10 0.22 -1.99; O -2.34 -1.39 -1.06; Al 0.38 -1.80 -2.41; O -1.92 -1.86 1.55; O 2.50 1.48 -1.22; O 2.03 -0.98 -2.24; Al -1.61 -2.79 -0.11; Al -0.56 2.94 -1.44; O -0.30 -3.06 -1.46; O -1.89 2.01 -2.22"}, "hops": [{"top_eV": 2.42, "neighbours_at_the_top_Å": "N 2.15, N 2.15, O 2.20, O 2.46, Al 2.46, Al 2.48, N 2.52, Al 2.55", "next_site_eV": 1.41, "neighbours_there_Å": "O 2.10, N 2.23, O 2.24, O 2.33, N 2.42, Al 2.54, Al 2.66", "guest_moves_Å": 4.4, "film's_largest_move_Å": 0.2}, {"top_eV": 2.86, "neighbours_at_the_top_Å": "O 2.10, N 2.20, O 2.25, O 2.39, N 2.41, Al 2.56, O 2.71", "next_site_eV": 2.08, "neighbours_there_Å": "O 2.07, N 2.19, O 2.25, O 2.34, N 2.38, Al 2.52, O 2.82", "guest_moves_Å": 0.1, "film's_largest_move_Å": 1.9}, {"top_eV": 2.54, "neighbours_at_the_top_Å": "O 2.16, N 2.27, N 2.31, O 2.35, O 2.37, Al 2.52, O 2.62", "next_site_eV": 2.04, "neighbours_there_Å": "O 2.23, N 2.27, O 2.43, O 2.43, N 2.43, Al 2.54, O 2.54", "guest_moves_Å": 0.6, "film's_largest_move_Å": 1.1}, {"top_eV": 2.74, "neighbours_at_the_top_Å": "O 2.22, O 2.39, O 2.53, Al 2.61, N 2.63, O 2.67, N 2.68, Al 2.77, Al 2.82, O 2.86", "next_site_eV": 1.82, "neighbours_there_Å": "O 2.15, O 2.25, O 2.46, N 2.52, N 2.66, Al 2.71, Al 2.74, O 2.77, O 2.78, O 2.83", "guest_moves_Å": 2.8, "film's_largest_move_Å": 1.2, "lesser_sites_passed": 1}, {"neighbours_at_the_top_Å": "O 2.06, O 2.09, O 2.24, N 2.67", "next_site_eV": 1.18, "neighbours_there_Å": "O 2.19, O 2.20, O 2.25, O 2.25, N 2.43, Al 2.59, Al 2.69, O 2.83", "guest_moves_Å": 4.3, "film's_largest_move_Å": 0.2, "lesser_sites_passed": 3}, {"top_eV": 2.65, "neighbours_at_the_top_Å": "O 2.05, O 2.09, O 2.25, O 2.71, N 2.79", "next_site_eV": 1.41, "neighbours_there_Å": "O 2.05, O 2.17, O 2.20, N 2.25", "guest_moves_Å": 4.5, "film's_largest_move_Å": 1.1, "lesser_sites_passed": 5}], "film's_bonds_changed_at_the_end": {"broken": {"Al–O": 9, "Al–N": 1}, "made": {"Al–O": 7, "Al–N": 1}}, "lasting_change_in_the_film_eV": 1.42}}, "cell 2": {"search": "194 pulls and 11 bands met 51 sites and 15 converged saddles, in 5,572 force calls, of which the last 3,825 gained little or nothing.", "r²SCAN": {"lowest_site": {"film's_bonds_changed": "none", "neighbours_Å": "O 2.22, O 2.24, N 2.37, O 2.46, O 2.48, Al 2.74, N 2.92", "guest's_Bader_charge_e": 0.85, "cell's_moment_μB": 0, "film's_strain_energy_eV": 0.59, "atoms_within_3.6_Å_of_the_guest_xyz": "O -1.99 -0.86 0.49; O 0.39 -1.36 1.73; N 0.80 0.79 -2.09; O -0.49 1.79 1.63; O 1.94 1.53 0.13; Al -0.69 1.88 -1.87; Al -1.28 -1.17 2.14; Al 1.92 -0.65 -2.00; N 1.78 -2.16 -0.82; Al 0.79 2.72 0.80; Al 1.91 -1.96 1.16; O -2.11 0.80 -1.94; N -0.54 3.12 -0.52; Al -1.79 2.69 0.86; Al -2.34 -2.34 -0.44; O 1.78 1.19 2.59; Al 3.01 0.90 1.36; Al 2.35 1.87 -1.65; O -1.15 -2.80 -1.81; Al -3.44 0.20 -0.79; O -1.40 0.19 3.27; Al 0.04 1.33 3.32"}, "highest_top": {"distance_from_the_lowest_site_Å": 4.1, "film's_bonds_changed_since_then": {"broken": {"Al–O": 3}, "made": {"Al–O": 3}}, "neighbours_Å": "O 2.12, O 2.23, O 2.37, Al 2.42, Al 2.49, O 2.54, N 2.69, Al 2.74, N 2.83", "guest's_Bader_charge_e": 0.84, "cell's_moment_μB": 0, "film's_strain_energy_eV": 2.01, "atoms_within_3.6_Å_of_the_guest_xyz": "O 1.51 -1.43 0.43; O -1.85 0.74 -1.00; O -1.60 -1.74 -0.02; Al -1.34 2.01 0.19; Al -0.06 -2.45 0.45; O -1.12 1.34 1.85; N 1.84 1.12 1.61; Al 1.89 1.99 -0.08; N 2.18 0.87 -1.58; Al 2.48 -0.95 -1.03; N 0.29 2.89 0.24; Al 0.45 2.20 2.06; Al -2.78 -0.86 -0.99; O -0.20 0.71 -3.22; Al 2.85 -0.43 1.65; O 0.26 -3.14 -1.10; O -0.01 -2.49 2.28; Al -1.65 1.46 -2.63"}, "hops": [{"top_eV": 2.69, "neighbours_at_the_top_Å": "O 2.12, O 2.23, O 2.37, Al 2.42, Al 2.49, O 2.54, N 2.69, Al 2.74, N 2.83", "next_site_eV": 1.08, "neighbours_there_Å": "O 2.12, O 2.13, O 2.14, O 2.26, O 2.31, O 2.85", "guest_moves_Å": 6.1, "film's_largest_move_Å": 0.4}, {"top_eV": 1.52, "neighbours_at_the_top_Å": "O 2.09, O 2.12, O 2.17, O 2.26, Al 2.42, O 2.69, O 2.70", "next_site_eV": 0.81, "neighbours_there_Å": "O 2.11, O 2.20, O 2.34, N 2.56, O 2.78, O 2.84, Al 2.85, N 2.89", "guest_moves_Å": 3.2, "film's_largest_move_Å": 0.7}, {"top_eV": 1.85, "neighbours_at_the_top_Å": "O 2.04, O 2.08, O 2.17, O 2.40, Al 2.60, O 2.66, N 2.85, N 2.94", "next_site_eV": 0.08, "neighbours_there_Å": "O 2.23, O 2.23, N 2.37, O 2.41, O 2.59, Al 2.70, N 2.95", "guest_moves_Å": 3.9, "film's_largest_move_Å": 0.3}], "film's_bonds_changed_at_the_end": {"broken": {"Al–O": 1}, "made": {"Al–O": 2}}, "lasting_change_in_the_film_eV": 0.06}}}, "doubts": ["Some of these results are doubtful; see the notes after them."], "notes_on_the_results": {"doubts": ["In cell 1 the guest leaves the film damaged, so a lower way probably exists, which may be a collective one."]}, "run_times": ["further relaxations at one charge, in r²SCAN at the searches' cutoff, in our DFT code, 2 runs (113 atoms): 471 to 544 s each on 8 vCPUs (AMD EPYC).", "a stretch of the search for hops, in r²SCAN at the searches' cutoff, in our DFT code (113 atoms): 3,166 s on 8 vCPUs (AMD EPYC).", "searches for saddles and their ends with a learned potential, and not DFT, 2 runs (113 atoms): 417 to 445 s each on one shared H100.", "saddles from proposed paths, in r²SCAN at the searches' cutoff, in our DFT code (113 atoms): 1,711 s on 8 vCPUs (AMD EPYC).", "a stretch of the search for hops, in r²SCAN at the searches' cutoff, in our DFT code, 4 runs (113 atoms): 1,309 to 7,324 s each on 16 vCPUs (AMD EPYC, Intel Xeon).", "bands that could complete a lower chain, in r²SCAN at the searches' cutoff, in our DFT code (113 atoms): 15 s on one H100.", "single points in r²SCAN, with the search for lower states, in our DFT code, 7 runs (112 to 113 atoms): 52 to 272 s each on 8 vCPUs (AMD EPYC, AMD EPYC 9755, Intel Xeon).", "single points in r²SCAN, then r²SCAN+rVV10, then PBEsol, with the search for lower states, in our DFT code, 4 runs (113 atoms): 55 to 155 s each on 8 vCPUs (AMD EPYC 9755, Intel Xeon).", "single points in HSE06, then DD-PBE0, with the search for lower states, in our DFT code, 2 runs (113 atoms): 17 s each on one H100.", "relaxations of the film with the guest taken out, in r²SCAN at the searches' cutoff, in our DFT code, 2 runs (112 atoms): 266 to 329 s each on 4 vCPUs (Intel Xeon).", "single point with r²SCAN, then the RPA, in our DFT code, 2 runs (113 atoms): 30 to 31 s each on one H100.", "single points in HSE06, then DD-PBE0, with the search for lower states, in our DFT code, 2 runs (113 atoms): 163 to 382 s each on 16 vCPUs (Intel Xeon)."]}